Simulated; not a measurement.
{"formula": "C8H9CoNO6", "space_group": "P-1", "property": "surface energy and band edges", "of": {"face": "(0 1 0)", "termination": "H, with H at 0.13 Å, O at 0.55 Å and H at 2.00 Å beneath it as cut"}, "method": {"name": "r²SCAN+rVV10 on a slab, with HSE06 for the band edges that are marked so", "program": "dft", "known_error": "Magnets with a gap are untested, and on ten faces of other crystals ionisation energies were on average 0.8 eV too low in r²SCAN and 0.4 eV off in HSE06, and up to 1.7 and 1.1 too low."}, "notes": ["The slab was started in the crystal's magnetic order, and no other was tried at the face.", "Layers, chains or molecules can stay where the learned potential left them, with forces under the limit, so the outer atoms' moves are unsure.", "The moments are sizes, for each element's outermost atoms, however deep those lie. Each is within a sphere whose radius is about 0.4 of its atom's shortest bond, so a change in that bond at the face changes the value by that alone.", "The cut isn't flat, but goes round some atoms.", "The cut breaks only hydrogen bonds, 6.2 H···O (1.72 to 1.81 Å) per nm², for the two new faces together.", "The slab's atoms weren't shaken in DFT, so any distortion that orders the orbitals at the face may have been missed. In our tests with a U on six faces whose ions have a choice of orbitals, shaking lowered two surface energies, by 12 and 23%.", "The slab is bare and stoichiometric. A learned potential (PET-OMat) chose its cut and starting positions, from which r²SCAN+rVV10 relaxed it, with its middle held. A reconstruction may have been missed.", "The remaining notes are on the crystal's structure and ground state.", "Without a U, the gap in r²SCAN+rVV10 of a compound with moments on an open d shell can be several times too narrow.", "r²SCAN+rVV10 can choose the wrong magnetic order, or give one to a crystal that really has none."], "caution": "Some of these results are doubtful; see the notes after them.", "structure": {"cell": {"a": 6.436, "b": 7.943, "c": 10.179, "alpha": 113.31, "beta": 101.12, "gamma": 98.96}, "sites": [["N", "2i", 0.1351, 0.4538, 0.2024], ["H", "2i", 0.0149, 0.4071, 0.1046], ["H", "2i", 0.0686, 0.419, 0.2744], ["H", "2i", 0.1002, 0.2792, 0.5818], ["H", "2i", 0.1461, 0.1066, 0.3855], ["H", "2i", 0.1941, 0.8409, 0.8834], ["H", "2i", 0.2403, 0.2414, 0.7078], ["H", "2i", 0.266, 0.3482, 0.9546], ["H", "2i", 0.4027, 0.1249, 0.4352], ["H", "2i", 0.3978, 0.3824, 0.3942], ["Co", "2i", 0.2023, 0.7587, 0.3046], ["C", "2i", 0.2383, 0.7468, 0.6047], ["C", "2i", 0.3094, 0.3691, 0.1761], ["C", "2i", 0.331, 0.7797, 0.8657], ["C", "2i", 0.3788, 0.7721, 0.1108], ["C", "2i", 0.3622, 0.3231, 0.0417], ["C", "2i", 0.3832, 0.733, 0.7316], ["C", "2i", 0.4369, 0.3412, 0.2888], ["C", "2i", 0.4559, 0.7485, 0.9778], ["O", "2i", 0.0413, 0.7428, 0.6009], ["O", "2i", 0.1213, 0.2979, 0.6849], ["O", "2i", 0.1733, 0.7483, 0.0953], ["O", "2i", 0.2553, 0.0464, 0.415], ["O", "2i", 0.3253, 0.7538, 0.5038], ["O", "2i", 0.5051, 0.8034, 0.2341]], "relaxed_in": "r²SCAN+rVV10", "starting_structure": "a measured one from the Crystallography Open Database", "slab": {"atoms": 150, "thickness_A": 21.1, "surface_cell": {"a": 6.44, "b": 10.18, "gamma": 78.9}}}, "values": {"surface_energy_J_per_m2": 0.24, "ionisation_energy_eV": 4.68, "electron_affinity_eV": 2.87, "ionisation_energy_hse06_eV": 5.83, "electron_affinity_hse06_eV": 2.11, "gap_at_face_eV": 1.82, "tensile_surface_stress_averaged_over_directions_N_per_m": 0.2, "outer_atoms_move_out_from_slab_middle_A": {"H": -0.49}, "moment_within_spheres_of_topmost_atoms_μB": {"Co": 2.53}, "their_moment_within_spheres_in_the_crystal_μB": {"Co": 2.56}}, "ground_state": {"method": "r²SCAN+rVV10", "program": "dft", "energy_above_hull_meV_per_atom": 127, "magnetic_order": "antiferromagnetic"}, "notes_on_the_results": {"notes": ["Relaxing moves H atoms by up to 1.8 Å, so the values are of a face that has rearranged, and may no longer end as it was cut.", "Another cut of this face gives 0.27 J/m²."]}, "run_times": {"this_property": ["The learned potential PET-OMat, first guess at the structure, which DFT may not use (50 atoms): 23 s on 4 vCPUs (AMD EPYC).", "The learned potential PET-OMat, screening and relaxations of candidate slabs, 6 runs: from 6 s (at most 96 atoms) to 23 min (at most 200 atoms, 14 faces) on 16 vCPUs, summing to 34 min.", "r²SCAN+rVV10 relaxation in a fixed cell, 8 runs (spin-polarised, cell with vacuum): from 61 s (100 atoms, 6 k-points, 9 steps) to 6.5 min (100 atoms, 6 k-points, 21 steps) on 16 vCPUs, summing to 29 min.", "r²SCAN+rVV10 single point, 15 runs (spin-polarised): from 16 s (50 atoms, 24 k-points) to 9.4 min (250 atoms, 4 k-points, cell with vacuum) on 16 vCPUs, summing to 35 min.", "r²SCAN+rVV10 single point with band energies, 5 runs (spin-polarised): from 29 s (50 atoms, 18 k-points, bands at 1 k-point) to 7.3 min (150 atoms, 8 k-points, bands at 17 k-points, cell with vacuum) on 16 vCPUs, summing to 19 min.", "HSE06 single point with band energies, 2 runs (50 atoms, 18 k-points, spin-polarised): 2.5 min (bands at 4 k-points) and 2.9 min (bands at 1 k-point) on 16 vCPUs (Intel Xeon).", "HSE06 single point, 4 runs (4 k-points, spin-polarised, cell with vacuum): from 2.7 min (100 atoms) to 20 min (150 atoms) on 16 vCPUs, summing to 33 min.", "Together these used 41 vCPU-hours.", "These runs were for 4 cuts of its faces together."]}}